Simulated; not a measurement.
{"formula": "Fe(SO4)F", "space_group": "C2/c", "property": "relaxed structure and formation energy", "method": {"name": "r²SCAN+U (U = 2.5 eV on Fe)", "program": "dft", "known_error": "On oxides and halides with a U in our tests, it missed measured formation enthalpies by 0.03 eV per atom and volumes by 1% on average. Its competing phases and elements may have used any of our builds. Put on one zero, their energies agreed within 0.13 meV per atom in nine of ten, but about one magnetic run in fifty ended in another state."}, "notes": ["A learned potential took the relaxation's first steps, and DFT finished it. No distortion of lower symmetry was looked for, except any that an order of spins or orbitals brings, so the crystal may be unstable against one.", "The hull is built from a list of measured and predicted phases of these elements, in the same method. Most of those were relaxed by a learned potential and then loosely by DFT, which in a few left the potential's cell as it was.", "The energies of the metals with a U, and of O₂, F₂ and Cl₂, each have a shift that is fitted to measured formation enthalpies.", "In our tests on fluorides of Cr and Co, the method favoured the metal's higher valence by about 0.2 eV per metal atom, which bears on the energy above the hull.", "A label such as O1 counts that element's sites, in the structure's order.", "Its gap is called direct or indirect in the zone of the magnetic cell, which is twice as large as the crystal's primitive cell and folds its bands.", "In our tests on oxides, the gap in r²SCAN with a U missed measured ones by 0.5 eV on average, and was about as often too wide as too narrow.", "r²SCAN+U can choose the wrong magnetic order, or give one to a crystal that really has none."], "structure": {"cell": {"a": 7.344, "b": 7.092, "c": 7.334, "beta": 119.64}, "sites": [["Fe", "4c", 0.25, 0.25, 0], ["S", "4e", 0, 0.1351, 0.25], ["O", "8f", 0.0975, 0.259, 0.1618], ["O", "8f", 0.1616, 0.0173, 0.4186], ["F", "4e", 0, 0.6665, 0.25]], "relaxed_in": "r²SCAN+U (U = 2.5 eV on Fe)", "before_relaxation": {"source": "a calculated one from the Materials Project", "space_group": "C2/c", "cell": {"a": 7.393, "b": 7.24, "c": 7.433, "beta": 119.47}, "sites": [["Fe", "4c", 0.25, 0.25, 0], ["S", "4e", 0, 0.1298, 0.25], ["O", "8f", 0.0965, 0.2524, 0.1616], ["O", "8f", 0.1621, 0.0139, 0.4166], ["F", "4e", 0, 0.6681, 0.25]]}}, "values": {"formation_energy_eV_per_atom": -1.807, "energy_above_hull_meV_per_atom": 0, "band_gap_eV": 2.73, "gap_is_direct": false, "least_direct_gap_eV": 2.76, "density_g_per_cm3": 3.42, "volume_Å3_per_atom": 11.86, "magnetic_order": "antiferromagnetic", "kind_of_order_is_decided_in_this_method": true, "net_moment_μB_per_formula_unit": 0.0, "dimensions_of_bonding": 3, "is_polar": false, "nearest_neighbours_Å": {"S–O": 1.47, "Fe–F": 1.94}, "neighbours": {"Fe": "2 F at 1.94 Å and 4 O at 2.00 Å [FeF₂O₄ octahedron]", "S": "4 O (2 at 1.47 and 2 at 1.48 Å)", "O1": "1 S at 1.47 Å and 1 Fe at 2.00 Å (S–O–Fe 141°)", "O2": "1 S at 1.48 Å and 1 Fe at 2.00 Å (S–O–Fe 143°)", "F": "2 Fe at 1.94 Å (144° apart)"}, "shortest_distances_of_other_pairs_Å": {"Fe–Fe": 3.69}, "lowest_mixture_of_other_formulas": [{"formula": "Fe2(SO4)3", "space_group": "R-3", "share_of_atoms": 0.809, "formation_energy_eV_per_atom": -1.604, "structure_is_from": "the Materials Project"}, {"formula": "FeF3", "space_group": "R-3c", "share_of_atoms": 0.191, "formation_energy_eV_per_atom": -2.638, "structure_is_from": "the Materials Project"}], "energy_above_that_mixture_meV_per_atom": -6}, "measured": ["The measured magnetic order is antiferromagnetic, in a pattern similar to A type, at 2 K, by neutron diffraction, on a powder (Melot et al., Chemistry of Materials, 2011).", "The measured ordered moment of its Fe atoms is 4.32 μB, at 2 K, by neutron diffraction (quoted by Guo et al., arXiv:2207.07592, 2022).", "The measured Néel temperature is 100 K, by magnetic susceptibility (Melot et al., Chemistry of Materials, 2011).", "The measured Weiss temperature is −194 K, fitted from 200 to 300 K, from the magnetic susceptibility, on a powder (Melot et al., Chemistry of Materials, 2011).", "A real order can be non-collinear, or repeat over a longer distance than any of the few arrangements that are calculated.", "An ordered moment that is measured by neutrons includes the orbital part, and in an antiferromagnet is lowered by zero-point fluctuations of the spins, while a calculated one is the spin within a sphere."], "notes_on_the_results": {"notes": ["Through its 4 O and 2 F, Fe shares corners with 2 Fe (Fe–F–Fe 144°) and 4 S. Through its 4 O, S shares corners with 4 Fe.", "The formation energy is relative to Fe's fitted energy, orthorhombic S₈, O₂'s fitted energy and F₂'s fitted energy.", "Another structure of this formula, one from the Materials Project in space group P-1, lies 2 meV per atom above the crystal, which counts as a tie, and its volume is about 3% larger.", "The relaxed crystal is itself among the listed phases, one from the Materials Project, and the Materials Project or the COD lists a sample in its space group.", "Occupations of the d shells' natural orbitals, out of 1 for each spin, with U = 2.5 eV on Fe: Fe, majority 0.99 × 5 and minority 0.21, 0.20, 0.10, 0.09, 0.08."]}, "run_times": {"relaxation_and_ground_state": ["r²SCAN+U single point, 12 runs (14 atoms): from 8 s (72 k-points, spin-polarised, light settings) to 16 s (75 k-points, spin-polarised) on 4 vCPUs, summing to 2.2 min.", "r²SCAN+U single point, 11 runs (spin-polarised): from 6 s (28 atoms, 36 k-points, light settings) to 19 s (28 atoms, 120 k-points) on 16 vCPUs (AMD EPYC), summing to 1.9 min.", "r²SCAN+U relaxation, 2 runs (spin-polarised): 7 s (14 atoms, 75 k-points, 7 steps) and 9 s (28 atoms, 36 k-points, 6 steps) on 16 vCPUs (AMD EPYC).", "r²SCAN+U single point with band energies, 4 runs (28 atoms, 120 k-points, spin-polarised): from 16 s (bands at 10 k-points) to 60 s (bands at 51 k-points) on 16 vCPUs, summing to 2.3 min.", "Together these used 79 vCPU-minutes."]}}